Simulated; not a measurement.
{"formula": "Na2Ga2GeS6", "space_group": "Fdd2", "property": "Seebeck coefficient against doping and temperature", "of": {"carriers": "electrons"}, "method": {"name": "Boltzmann equation at a constant relaxation time, on r²SCAN's bands with spin–orbit coupling", "program": "The DFT code and BoltzTraP2 26.3.1", "known_error": "In our only tests with gaps over 1 eV in r²SCAN, on three oxides and TiCoSb, whose gaps reach 2.2 eV, it fell short of all 14 measured coefficients, typically by a third. Our checks add no k-points between the lines that a note describes, so a value can occasionally be off by several times what they show, above all where many bands cross near an edge, as in a supercell."}, "notes": ["Each mass is that of one parabolic band with as many electrons and the same conductivity or Seebeck coefficient.", "The values without an axis are for grains of all orientations side by side.", "While one sign of carrier conducts, the coefficient depends on how the relaxation time changes with energy, and not on its length. The second set of values has scattering in proportion to the density of states, which in doped crystals missed measurements by more, nearly always falling short, and sometimes had the wrong sign.", "The highest power factor is sought among the dopings of 10¹⁷ to 10²¹ per cm³ that give the coefficient the carriers' own sign, and leave the Fermi level within 0.5 eV of the gap.", "Doping only moves the Fermi level in the static crystal's bands, which is crude at 10²¹ per cm³. Phonon drag and polarons are left out, and whether the crystal can be so doped or so heated isn't calculated.", "The remaining notes are on the crystal's structure and ground state.", "The gap in r²SCAN is typically 20 to 30% too narrow, by our tests."], "values": {"net_doping_per_cm3": [1e+18, 1e+19, 1e+20, 1e+21], "seebeck_coefficient_microvolt_per_K": {"300 K": [-545, -354, -190, -45], "600 K": [-664, -466, -272, -88], "900 K": [-712, -513, -316, -123]}, "seebeck_coefficient_with_scattering_by_density_of_states_microvolt_per_K": {"300 K": [-389, -195, -28, 28], "600 K": [-540, -342, -150, -5], "900 K": [-622, -424, -229, -69]}, "seebeck_coefficient_by_axis_microvolt_per_K": {"a": {"300 K": [-528, -337, -174, -33], "600 K": [-652, -454, -261, -83], "900 K": [-712, -514, -317, -133]}, "b": {"300 K": [-552, -361, -198, null], "600 K": [-671, -473, -279, null], "900 K": [-714, -516, -318, null]}, "c": {"300 K": [-554, -362, -196, -47], "600 K": [-667, -469, -274, -87], "900 K": [-709, -511, -313, -117]}}, "conductivity_over_relaxation_time_1e18_per_ohm_m_s": {"300 K": [0.025, 0.24, 1.9, 9.4], "600 K": [0.011, 0.11, 1.0, 6.4], "900 K": [0.0066, 0.066, 0.63, 4.6]}, "conductivity_over_relaxation_time_by_axis_1e18_per_ohm_m_s": {"a": {"300 K": [0.022, 0.21, 1.6, 6.5], "600 K": [0.0086, 0.085, 0.78, 4.5], "900 K": [0.005, 0.05, 0.48, 3.4]}, "b": {"300 K": [0.023, 0.22, 1.8, 9.5], "600 K": [0.01, 0.1, 0.98, null], "900 K": [0.0065, 0.064, 0.62, null]}, "c": {"300 K": [0.03, 0.29, 2.4, 12], "600 K": [0.014, 0.14, 1.3, 8.2], "900 K": [0.0083, 0.083, 0.8, 5.8]}}, "fermi_level_above_the_conduction_band_bottom_eV": {"300 K": [-0.08, -0.02, 0.04, 0.14], "600 K": [-0.27, -0.16, -0.03, 0.11], "900 K": [-0.49, -0.31, -0.13, 0.07]}, "conductivity_mass_in_electron_masses": {"300 K": [1.1, 1.2, 1.5, 3.0], "600 K": [2.6, 2.6, 2.8, 4.4], "900 K": [4.3, 4.3, 4.5, 6.1]}, "seebeck_mass_in_electron_masses": {"300 K": [1.5, 1.6, 1.9, 1.5], "600 K": [1.9, 1.9, 1.9, 1.6], "900 K": [1.8, 1.8, 1.8, 1.6]}, "highest_power_factor_over_relaxation_time_1e10_W_per_m_K2_s": {"300 K": 7.3, "600 K": 9.0, "900 K": 8.9}, "doping_at_that_power_factor_per_cm3": {"300 K": 2e+20, "600 K": 3e+20, "900 K": 4e+20}, "seebeck_coefficient_at_that_power_factor_microvolt_per_K": {"300 K": -156, "600 K": -191, "900 K": -196}, "gap_of_these_bands_eV": 3.25}, "structure": {"cell": {"a": 12.588, "b": 22.667, "c": 7.322}, "sites": [["Na", "16b", 0.0834, 0.2049, 0], ["Ga", "16b", 0.1092, 0.1171, 0.538], ["Ge", "8a", 0, 0, 0.2536], ["S", "16b", 0.0502, 0.4251, 0.5806], ["S", "16b", 0.0643, 0.3612, 0.0689], ["S", "16b", 0.1109, 0.2735, 0.6763]], "relaxed_in": "r²SCAN", "starting_structure": "a measured one from the Crystallography Open Database"}, "ground_state": {"method": "r²SCAN", "program": "dft", "energy_above_hull_meV_per_atom": 0, "magnetic_order": "none"}, "notes_on_the_results": {"notes": ["The bands have a gap of 3.25 eV, against a gap of 3.25 eV without spin–orbit coupling.", "Within 0.3 eV of their bottom, the conduction bands have minima at Γ (one valley), at a point near k = (0, 0, 0.43) (2 valleys, 0.05 eV higher) and at a point near k = (0, 1, 0.57) (2 valleys, 0.25 eV higher). Here k is in the reciprocal axes of the conventional cell. Valleys with a barrier of under 15 meV between them count as one. Where two bands cross, the interpolation can make the crossing look like a valley.", "The sums count the calculated bands' states within 1.2 eV of the band edges, with BoltzTraP2's limit on the Fermi function's argument (fd._FD_XMAX) set to 60. For the second set, our script finds the mean squared velocity at each energy in bins of 0.005 meV, on up to eight randomly shifted k-meshes.", "BoltzTraP2 interpolated the bands from 111 k-points that symmetry leaves distinct, and misses further points near the edges by about 4 meV. The crystal's lattice planes lie up to 11.3 Å apart, so each k-point near a band edge was put on a line of 12 across the zone, at right angles to those planes. As a check, the sums were repeated with lines of half as many, and with a Fourier series that is smoother from one line to the next, each time with other random shifts. That changes the given tables of Seebeck coefficients and conductivities by 5% or less, with a coefficient's size taken as at least 86 μV/K and at most 500. Any that it changes by over 5%, or doesn't give, is null, as is an axis's coefficient wherever its conductivity is. So is any mass or power factor that rests on one, or itself changes by over 10%, or whose best doping isn't settled."]}, "run_times": {"this_property": ["r²SCAN+SOC single point with band energies, 3 runs (22 atoms, 21 k-points): from 29 s (bands at 9 k-points) to 91 s (bands at 46 k-points) on 16 vCPUs (Intel Xeon), summing to 2.7 min.", "r²SCAN+SOC single point with band energies (22 atoms, 21 k-points, bands at 76 k-points): 2.4 min on 16 vCPUs (Intel Xeon).", "BoltzTraP2, band interpolation and Boltzmann transport, 3 runs (22 atoms, 36 bands): from 25 s to 40 s (both of those: 111 irreducible k-points) on 4 vCPUs (AMD EPYC), summing to 1.7 min.", "BoltzTraP2, band interpolation and search for valleys (22 atoms, 36 bands, 41 irreducible k-points): 2 s on 4 vCPUs (AMD EPYC).", "Together these used 88 vCPU-minutes."]}}